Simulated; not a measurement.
{"formula": "Ca3Cr2Si3O12", "space_group": "Ia-3d", "property": "the elastic constants, and the bulk, shear and Young's moduli", "method": {"name": "small strains, starting from the crystal as relaxed in MS2", "program": "VASP 6.6.1", "run_in": "MS2", "as_run": ["VASP strained the relaxed crystal, in MS2."], "in_general": "The cell is strained slightly along each independent direction, its atoms are relaxed, and the elastic constants are read from the stresses, in the ground state's own method and magnetic order. The moduli are Hill's means for a dense polycrystal at 0 K. They say how a perfect crystal gives at first, and nothing of when it yields or breaks. Our DFT code, VASP or ABINIT gives the forces and stresses, and our own scripts fit the constants to them. Outside our DFT code they also relax the atoms, and they correct VASP's stress for its cutoff."}, "notes": ["VASP strained the relaxed crystal, in MS2."], "values": {"bulk_modulus_in_GPa": 159, "shear_modulus_in_GPa": 94, "Young's_modulus_in_GPa": 235}, "structure": {"cell": {"a": 12.001}, "sites": [["Ca", "24c", 0.125, 0, 0.25], ["Cr", "16a", 0, 0, 0], ["Si", "24d", 0.375, 0, 0.25], ["O", "96h", 0.0391, 0.048, 0.6544]], "relaxed_in": "MS2", "starting_structure": "a measured one from the Crystallography Open Database"}, "notes_on_the_results": {"notes": ["Elastic constants in GPa (atoms relaxed under strains of about 1%): C₁₁ = 305, C₁₂ = 86.1, C₄₄ = 84.3.", "A polycrystal, by Hill's mean: bulk modulus 159 GPa, shear modulus 93.6 GPa, Young's modulus 235 GPa, Poisson's ratio 0.25."]}, "run_times": {"this_calculation": ["The learned potential PET-OMat, finite-difference Hessian to precondition DFT's relaxation, 3 runs (80 atoms): 14 to 24 s each on 4 vCPUs (AMD EPYC), summing to 62 s.", "VASP, MS2 relaxation in a fixed cell for the elastic constants, 3 runs (80 atoms, 3×3×3 k-mesh, spin-polarised): from 34 min (2 steps) to 3.5 h (3 steps) on 32 vCPUs, summing to 6.0 h.", "Together these used 191 vCPU-hours."]}}